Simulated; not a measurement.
{"series": "Core levels after adsorption of the compounds M(NMe2)4 on bare RuAl(110)", "what_changes": "the central atom M", "about": "These values are gathered from the members' own records, and the series may have further members that aren't given here. A pair of members is compared in the methods that have both. The methods disagree on it if two put it in opposite orders, each by more than any stated margin, and it's otherwise too close to tell if one is within that margin. Signs are counted likewise. A percentage is null where the mean size is within the margin. Agreement between methods doesn't show that they're right.", "quantities": [{"quantity": "shift of the named atom's line from the free molecule's, in eV", "methods_and_checks": ["Plane-wave PAW DFT in VASP 6.6.1, as the difference of total energies with and without a core hole, corrected on a surface for the hole's periodic images. Each functional takes the same structure, which r²SCAN+rVV10 in our DFT code relaxed, mostly from a learned potential's proposal. Each element's binding energies are tied to one measured line, so the functionals' agreement on their size shows little, and it's their changes between members that test them. The runs have a frozen core, and on our test molecules r²SCAN's 2p shifts of Al, Si, P and S were on average 6 to 7% larger than all-electron PySCF's, by up to 0.6 eV, and some metals' were off by as large a share or more. A small shift whose initial- and final-state parts nearly cancel can be off by a larger one. A member with unlike atoms of an element gives the sort that its note names. Unless the quantity names an element, that atom can be of another element from one member to the next, as the one that binds comes first. Outside metals each face has its own zero, its vacuum level, so a change of binding energy between faces includes that of their potentials, and spectra wouldn't show it as it stands. Members can differ in their site and coverage, and their own records have the known errors."], "members": [{"member": "Ti(NMe2)4", "note": "2p3/2 of Ti in Ti(NMe2)4, bonded to 4 N, and to Al of the surface; counted from free Ti(NMe2)4's Ti bonded to 4 N; its own record has a doubt; its sort is unchecked against measurements. The runs have no spin, and for such a Ti cases with and without spin compare poorly.", "RPBE": -0.76, "PBEsol": -0.52}, {"member": "Zr(NMe2)4", "note": "3d5/2 of Zr in Zr(NMe2)4, bonded to 4 N, and to Al of the surface; counted from free Zr(NMe2)4's Zr bonded to 4 N; its sort is unchecked against measurements", "r²SCAN": -0.45, "RPBE": -0.54, "PBEsol": -0.33}, {"member": "Sn(NMe2)4", "note": "3d5/2 of Sn in Sn(NMe2)4, bonded to 4 N, and to 2 Al and 2 Ru of the surface; counted from free Sn(NMe2)4's Sn bonded to 4 N; its own record has a doubt; its sort is unchecked against measurements", "r²SCAN": -1.11, "RPBE": -1.2, "PBEsol": -1.03}]}, {"quantity": "N 1s binding energy from the Fermi level, in eV", "methods_and_checks": ["Plane-wave PAW DFT in VASP 6.6.1, as the difference of total energies with and without a core hole, corrected on a surface for the hole's periodic images. Each functional takes the same structure, which r²SCAN+rVV10 in our DFT code relaxed, mostly from a learned potential's proposal. Each element's binding energies are tied to one measured line, so the functionals' agreement on their size shows little, and it's their changes between members that test them. The runs have a frozen core, and on our test molecules r²SCAN's 2p shifts of Al, Si, P and S were on average 6 to 7% larger than all-electron PySCF's, by up to 0.6 eV, and some metals' were off by as large a share or more. A small shift whose initial- and final-state parts nearly cancel can be off by a larger one. A member with unlike atoms of an element gives the sort that its note names. Unless the quantity names an element, that atom can be of another element from one member to the next, as the one that binds comes first. Outside metals each face has its own zero, its vacuum level, so a change of binding energy between faces includes that of their potentials, and spectra wouldn't show it as it stands. Members can differ in their site and coverage, and their own records have the known errors."], "members": [{"member": "Ti(NMe2)4", "note": "1s of N in Ti(NMe2)4, bonded to 2 C and Ti, and to Ru of the surface; its sort is unchecked against measurements", "r²SCAN": 398.5, "RPBE": 398.54, "PBEsol": 398.71}, {"member": "Zr(NMe2)4", "note": "1s of N in Zr(NMe2)4, bonded to 2 C and Zr, and to Ru of the surface; its sort is unchecked against measurements", "r²SCAN": 398.43, "RPBE": 398.49, "PBEsol": 398.65}, {"member": "Sn(NMe2)4", "note": "1s of N in Sn(NMe2)4, bonded to 2 C and Sn, and to Ru of the surface; its own record has a doubt; its sort is unchecked against measurements", "r²SCAN": 397.77, "RPBE": 397.84, "PBEsol": 398.02}], "agreement": {"margin": 0.1, "all methods": {"on_each_member's_sign": {"agree": 3, "disagree": 0}, "on_each_pair's_order": {"agree": 2, "disagree": 0, "too_close_to_tell": 1}}, "RPBE against r²SCAN": {"on_each_member's_sign": {"agree": 3, "disagree": 0}, "on_each_pair's_order": {"agree": 2, "disagree": 0, "too_close_to_tell": 1}, "mean_difference": 0.0567, "mean_absolute_difference_as_percent_of_the_mean_size": 0.0, "mean_absolute_difference_in_changes_between_members_as_percent_of_their_mean_size": 4.1}, "PBEsol against r²SCAN": {"on_each_member's_sign": {"agree": 3, "disagree": 0}, "on_each_pair's_order": {"agree": 2, "disagree": 0, "too_close_to_tell": 1}, "mean_difference": 0.227, "mean_absolute_difference_as_percent_of_the_mean_size": 0.1, "mean_absolute_difference_in_changes_between_members_as_percent_of_their_mean_size": 5.5}}}, {"quantity": "C 1s binding energy from the Fermi level, in eV", "methods_and_checks": ["Plane-wave PAW DFT in VASP 6.6.1, as the difference of total energies with and without a core hole, corrected on a surface for the hole's periodic images. Each functional takes the same structure, which r²SCAN+rVV10 in our DFT code relaxed, mostly from a learned potential's proposal. Each element's binding energies are tied to one measured line, so the functionals' agreement on their size shows little, and it's their changes between members that test them. The runs have a frozen core, and on our test molecules r²SCAN's 2p shifts of Al, Si, P and S were on average 6 to 7% larger than all-electron PySCF's, by up to 0.6 eV, and some metals' were off by as large a share or more. A small shift whose initial- and final-state parts nearly cancel can be off by a larger one. A member with unlike atoms of an element gives the sort that its note names. Unless the quantity names an element, that atom can be of another element from one member to the next, as the one that binds comes first. Outside metals each face has its own zero, its vacuum level, so a change of binding energy between faces includes that of their potentials, and spectra wouldn't show it as it stands. Members can differ in their site and coverage, and their own records have the known errors."], "members": [{"member": "Ti(NMe2)4", "note": "1s of C in Ti(NMe2)4, bonded to 3 H and N; the mean of 6 at 285.42 and 2 at 285.46 in r²SCAN; its sort is unchecked against measurements", "r²SCAN": 285.43, "RPBE": 285.4, "PBEsol": 285.37}, {"member": "Zr(NMe2)4", "note": "1s of C in Zr(NMe2)4, bonded to 3 H and N; its sort is unchecked against measurements", "r²SCAN": 285.47, "RPBE": 285.44, "PBEsol": 285.42}, {"member": "Sn(NMe2)4", "note": "1s of C in Sn(NMe2)4, bonded to 3 H and N, and to Ru of the surface; its own record has a doubt; its sort is unchecked against measurements", "r²SCAN": 285.22, "RPBE": 285.21, "PBEsol": 285.24}], "agreement": {"margin": 0.1, "all methods": {"on_each_member's_sign": {"agree": 3, "disagree": 0}, "on_each_pair's_order": {"agree": 2, "disagree": 0, "too_close_to_tell": 1}}, "RPBE against r²SCAN": {"on_each_member's_sign": {"agree": 3, "disagree": 0}, "on_each_pair's_order": {"agree": 2, "disagree": 0, "too_close_to_tell": 1}, "mean_difference": -0.0233, "mean_absolute_difference_as_percent_of_the_mean_size": 0.0, "mean_absolute_difference_in_changes_between_members_as_percent_of_their_mean_size": 8.0}, "PBEsol against r²SCAN": {"on_each_member's_sign": {"agree": 3, "disagree": 0}, "on_each_pair's_order": {"agree": 2, "disagree": 0, "too_close_to_tell": 1}, "mean_difference": -0.03, "mean_absolute_difference_as_percent_of_the_mean_size": 0.0, "mean_absolute_difference_in_changes_between_members_as_percent_of_their_mean_size": 32.0}}}, {"quantity": "shift from the substrate's own line, of a surface atom that the species has changed, in eV", "methods_and_checks": ["Plane-wave PAW DFT in VASP 6.6.1, as the difference of total energies with and without a core hole, corrected on a surface for the hole's periodic images. Each functional takes the same structure, which r²SCAN+rVV10 in our DFT code relaxed, mostly from a learned potential's proposal. Each element's binding energies are tied to one measured line, so the functionals' agreement on their size shows little, and it's their changes between members that test them. The runs have a frozen core, and on our test molecules r²SCAN's 2p shifts of Al, Si, P and S were on average 6 to 7% larger than all-electron PySCF's, by up to 0.6 eV, and some metals' were off by as large a share or more. A small shift whose initial- and final-state parts nearly cancel can be off by a larger one. A member with unlike atoms of an element gives the sort that its note names. Unless the quantity names an element, that atom can be of another element from one member to the next, as the one that binds comes first. Outside metals each face has its own zero, its vacuum level, so a change of binding energy between faces includes that of their potentials, and spectra wouldn't show it as it stands. Members can differ in their site and coverage, and their own records have the known errors."], "members": [{"member": "Ti(NMe2)4", "note": "3d5/2 of surface Ru bonded to 6 Al and 4 Ru, and to N of the species; its sort is unchecked against measurements", "r²SCAN": 0.34, "RPBE": 0.31, "PBEsol": 0.32}, {"member": "Zr(NMe2)4", "note": "3d5/2 of surface Ru bonded to 6 Al and 4 Ru, and to N of the species; its sort is unchecked against measurements", "r²SCAN": 0.33, "RPBE": 0.3, "PBEsol": 0.3}, {"member": "Sn(NMe2)4", "note": "3d5/2 of surface Ru bonded to 6 Al and 4 Ru, and to N and Sn of the species; its own record has a doubt; its sort is unchecked against measurements", "r²SCAN": 0.45, "RPBE": 0.41, "PBEsol": 0.43}], "agreement": {"margin": 0.1, "all methods": {"on_each_member's_sign": {"agree": 3, "disagree": 0}, "on_each_pair's_order": {"agree": 1, "disagree": 0, "too_close_to_tell": 2}}, "RPBE against r²SCAN": {"on_each_member's_sign": {"agree": 3, "disagree": 0}, "on_each_pair's_order": {"agree": 1, "disagree": 0, "too_close_to_tell": 2}, "mean_difference": -0.0333, "mean_absolute_difference_as_percent_of_the_mean_size": 8.9, "mean_absolute_difference_in_changes_between_members_as_percent_of_their_mean_size": null}, "PBEsol against r²SCAN": {"on_each_member's_sign": {"agree": 3, "disagree": 0}, "on_each_pair's_order": {"agree": 2, "disagree": 0, "too_close_to_tell": 1}, "mean_difference": -0.0233, "mean_absolute_difference_as_percent_of_the_mean_size": 6.3, "mean_absolute_difference_in_changes_between_members_as_percent_of_their_mean_size": null}}}]}